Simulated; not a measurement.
{"formula": "Rb4PtO4", "space_group": "C2/m", "property": "relaxed structure and formation energy", "method": {"name": "r²SCAN", "program": "our DFT code", "known_error": "On oxides and halides in our tests, it missed measured formation enthalpies by 0.07 eV per atom and volumes by 1% on average. Its competing phases and elements may have used any of our builds. Put on one zero, their energies agreed within 0.13 meV per atom in nine of ten, but about one magnetic run in fifty ended in another state."}, "notes": ["A learned potential took the relaxation's first steps, and DFT finished it. No distortion of lower symmetry was looked for, except any that an order of spins or orbitals brings, so the crystal may be unstable against one.", "The values with spin–orbit coupling rest on a further run, with no atom moved and the spins started along c. All the others leave it out. In our tests on six compounds, our DFT code and VASP differed by 0.01 eV per atom on average in the coupling's effect on the formation energy.", "The hull is built from a list of measured and predicted phases of these elements, in the same method. Most of those were relaxed by a learned potential and then loosely by DFT, which in a few left the potential's cell as it was.", "In our tests the cohesive energies of 22 transition metals missed by 0.4 eV per atom on average, and a compound carries its elements' errors in proportion.", "A label such as Rb1 counts that element's sites, in the structure's order.", "The formation energy is relative to bcc Rb, fcc Pt and O₂ molecules.", "Its gap is called direct or indirect in the zone of the magnetic cell, which is twice as large as the crystal's primitive cell and folds its bands.", "The magnetic orders were compared without spin–orbit coupling, which is strong on Pt, and can change which is lowest.", "r²SCAN can choose the wrong magnetic order, or give one to a crystal that really has none."], "caution": "Some of these results are doubtful; see the notes after them.", "structure": {"cell": {"a": 9.592, "b": 6.523, "c": 6.347, "beta": 105.81}, "sites": [["Rb", "4i", 0.189, 0, 0.5912], ["Rb", "4i", 0.3769, 0, 0.1451], ["Pt", "2a", 0, 0, 0], ["O", "8j", 0.1062, 0.21, 0.196]], "relaxed_in": "r²SCAN", "before_relaxation": {"source": "a calculated one, made by putting other elements into a structure from the Materials Project or the Crystallography Open Database and relaxing it with the learned potential PET-OMat", "space_group": "C2/m", "cell": {"a": 9.739, "b": 6.609, "c": 6.473, "beta": 106.4}, "sites": [["Rb", "4i", 0.1892, 0, 0.5896], ["Rb", "4i", 0.3766, 0, 0.1445], ["Pt", "2a", 0, 0, 0], ["O", "8j", 0.106, 0.209, 0.1952]]}}, "values": {"formation_energy_eV_per_atom": -1.227, "energy_above_hull_meV_per_atom": 0, "cohesive_energy_eV_per_atom": 3.45, "band_gap_eV": 0.3, "gap_is_direct": false, "least_direct_gap_eV": 0.33, "density_g_per_cm3": 5.22, "volume_Å3_per_atom": 21.23, "magnetic_order": "antiferromagnetic", "kind_of_order_is_decided_in_this_method": true, "net_moment_μB_per_formula_unit": 0.0, "formation_energy_with_spin_orbit_eV_per_atom": -1.237, "band_gap_with_spin_orbit_eV": 0.35, "dimensions_of_bonding": 3, "is_polar": false, "nearest_neighbours_Å": {"Pt–O": 1.94, "Rb–O": 2.78}, "neighbours": {"Rb1": "4 O (2 at 2.78 and 2 at 2.80 Å) [RbO₄, all to one side, with angles of 59, 85, 95 and 139°; 2 more O at 3.71 Å]", "Rb2": "6 O (2 at 2.85, 2 at 2.91 and 2 at 3.03 Å)", "Pt": "4 O at 1.94 Å [PtO₄ square]", "O": "1 Pt at 1.94 Å and 5 Rb at 2.78 to 3.03 Å"}, "shortest_distances_of_other_pairs_Å": {"Rb–Rb": 3.37, "Rb–Pt": 3.48}, "lowest_mixture_of_other_formulas": [{"formula": "Rb3PtO3", "space_group": "P2_1/c", "share_of_atoms": 0.778, "formation_energy_eV_per_atom": -1.191, "structure_is_by_analogy": true}, {"formula": "Rb2O2", "space_group": "Immm", "share_of_atoms": 0.222, "formation_energy_eV_per_atom": -1.125, "structure_is_from": "the Materials Project"}], "energy_above_that_mixture_meV_per_atom": -51}, "notes_on_the_results": {"notes": ["Learned potentials relaxed some other structures of this formula and put them higher, and DFT didn't calculate them, so one may still be lower. The nearest is in space group I4/m, and is estimated to lie about 25 meV per atom higher.", "The relaxed crystal is itself among the listed phases, one built by analogy with a form of Cs₄IrO₄.", "In its magnetic order, a distortion strains the crystal by up to 0.5% and shifts atoms by up to 0.04 Å, which is averaged out in the structure that is given. Before that averaging, Pt has 4 O (2 at 1.89 and 2 at 1.99 Å).", "Spin–orbit coupling changes the gap by at most a third, and on average narrows the direct gaps by under a third of the least one, so the bands are taken not to be inverted by it.", "Without a U, the gap in r²SCAN of a compound with moments on an open d shell can be several times too narrow."]}, "run_times": {"relaxation_and_ground_state": ["The learned potential PET-MAD, first guess at the structure, which DFT may not use (9 atoms): 14 s on 4 vCPUs (AMD EPYC).", "Our DFT code, r²SCAN single point, 2 runs (9 atoms): 10 s (48 k-points, spin-polarised) and 13 s (180 k-points, light settings) on 4 vCPUs (Intel Xeon).", "Our DFT code, r²SCAN single point, 15 runs (spin-polarised): from 5 s (9 atoms, 180 k-points, light settings) to 48 s (18 atoms, 270 k-points) on 16 vCPUs, summing to 4.5 min.", "Our DFT code, r²SCAN relaxation, 2 runs (spin-polarised): 23 s (9 atoms, 192 k-points, 5 steps) and 81 s (18 atoms, 112 k-points, 12 steps) on 16 vCPUs.", "Our DFT code, r²SCAN single point with band energies, 3 runs (18 atoms, spin-polarised): from 14 s (40 k-points, bands at 13 k-points) to 75 s (270 k-points, bands at 165 k-points) on 16 vCPUs (Intel Xeon), summing to 2.2 min.", "Our DFT code, r²SCAN+SOC single point with band energies, 2 runs (18 atoms, 40 k-points): 46 s (with a search for the band edges over many further k-points) and 72 s (bands at 13 k-points) on 16 vCPUs (Intel Xeon).", "Together these used 2.8 vCPU-hours."]}}